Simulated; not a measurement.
{"formula": "AgGaAl", "space_group": "I4mm", "property": "electric field gradients and quadrupole couplings", "method": {"name": "r²SCAN", "program": "dft", "known_error": "In our tests on 74 crystals, 83 quadrupole couplings of various elements lay typically 10% from the measured ones, and within 25% four times in five, though small ones can be far off."}, "notes": ["The gradients are for atoms at rest. Vzz is the tensor's principal value of largest size. A coupling is the size of eQVzz/h, for the isotope's tabulated quadrupole moment Q (Stone, IAEA, INDC(NDS)-0833, 2021)."], "caution": "Some of these results are doubtful; see the notes after them.", "structure": {"cell": {"a": 2.866, "c": 12.296}, "sites": [["Ag", "2a", 0, 0, 0], ["Ga", "2a", 0, 0, 0.3224], ["Al", "2a", 0, 0, 0.6589]], "relaxed_in": "r²SCAN", "starting_structure": "a calculated one from the Alexandria database"}, "values": {"sites": {"Ag": {"Vzz_1e21_V_per_m2": 0.13, "asymmetry": 0.0}, "Ga": {"Vzz_1e21_V_per_m2": -1.04, "asymmetry": 0.0, "isotope": "69Ga", "quadrupole_coupling_size_MHz": 4.32, "highest_NQR_line_MHz": 2.16}, "Al": {"Vzz_1e21_V_per_m2": 0.24, "asymmetry": 0.0, "Vzz_axis": "along c", "isotope": "27Al", "quadrupole_coupling_size_MHz": 0.843, "highest_NQR_line_MHz": 0.253}}}, "ground_state": {"method": "r²SCAN", "program": "dft", "energy_above_hull_meV_per_atom": 94, "magnetic_order": "none"}, "notes_on_the_results": {"notes": ["By Löwdin's projections, Al's p orbital along the axis of Vzz holds 0.76 electrons, and the two across it 0.71 each on average. These counts move charge from anions to cations, so they compare only between sites with like neighbours, and to about 0.03 electron. In our tests an imbalance of under 0.2 electron followed the gradient poorly.", "At Ag and Ga, a coarser mesh of k-points may change the gradient by up to a quarter, or by 0.04 × 10²¹ V/m² where it is small."]}, "run_times": {"this_property": ["r²SCAN single point with electric field gradients (3 atoms, 19,773 k-points): 16 s on 16 vCPUs (AMD EPYC).", "r²SCAN single point with electric field gradients (3 atoms, 8,000 k-points): 28 s on 4 vCPUs (AMD EPYC).", "r²SCAN single point (3 atoms, 4,096 k-points): 27 s on 4 vCPUs (Intel Xeon).", "Together these used 7.9 vCPU-minutes."]}}